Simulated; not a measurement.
{"formula": "PbS", "space_group": "P2_1/m", "property": "orbital make-up of the electronic states", "method": {"name": "r²SCAN+rVV10, with Löwdin's projections of the states", "program": "our DFT code", "known_error": "In our tests on 61 crystals, our DFT code and VASP agreed within 0.05 eV on a centre and 1 point on a share nine times in ten, but another choice of orbitals often changes a share by 10 to 60% of itself, and typically moves a centre by 0.1 eV, or by 0.3 for an early metal's d and 0.7 for a metal's p."}, "notes": ["Our DFT code projects the states on free atoms' orbitals, made orthogonal by Löwdin's method, and our own script averages over energy, so counts and shares are approximate.", "A shell's centre is the mean energy of the middle 80% of its filled states, over all its element's atoms, and its marks are the means around their 10% and 90% points. Its count includes its share of the bonds, so a formally empty shell has one too.", "Energies are from the valence-band top, and states are counted down to −17 eV. A shell may have gaps between its marks, so its centre is a mean and needn't be a level. Weight in a distant band can pull a mark far out, and the centre too.", "The shares of the highest filled and the lowest empty state are means over any states that are degenerate with them. Those within 0.3 eV can differ, since a flatter band nearby can outweigh that state.", "The rest of the states lies in shells that aren't named, such as most elements' outer s, or in no orbital, as between the atoms.", "These states are calculated without spin–orbit coupling, which would split Pb 6p."], "caution": "The crystal's structure or ground state is in some doubt; see the notes after the results.", "structure": {"cell": {"a": 5.869, "b": 3.979, "c": 9.98, "beta": 88.99}, "sites": [["Pb", "2e", 0.2372, 0.25, 0.1182], ["Pb", "2e", 0.7607, 0.25, 0.394], ["S", "2e", 0.0674, 0.25, 0.8452], ["S", "2e", 0.2476, 0.25, 0.4156]], "relaxed_in": "r²SCAN+rVV10", "starting_structure": "a calculated one from the Open Quantum Materials Database"}, "values": {"filled_shells": {"Pb 6s": {"electrons_per_atom": 1.9, "centre_eV": -7.21, "lower_mark_eV": -10.0, "upper_mark_eV": -1.7}, "Pb 6p": {"electrons_per_atom": 1.6, "centre_eV": null, "lower_mark_eV": null, "upper_mark_eV": -1.2}, "S 3p": {"electrons_per_atom": 4.6, "centre_eV": -2.33, "lower_mark_eV": -5.5, "upper_mark_eV": -0.9}}, "shares_within_0.3_eV_of_the_valence_band_top_percent": {"S 3p": 68, "Pb 6s": 18, "Pb 6p": 11, "the rest": 3}, "shares_within_0.3_eV_of_the_conduction_band_bottom_percent": {"Pb 6p": 64, "S 3p": 13, "Pb 6s": 10, "the rest": 12}, "shares_of_the_highest_filled_state_percent": {"S 3p": 72, "Pb 6s": 20, "Pb 6p": 7, "the rest": 2}, "shares_of_the_lowest_empty_state_percent": {"Pb 6p": 69, "Pb 6s": 9, "S 3p": 8, "the rest": 14}}, "ground_state": {"method": "r²SCAN+rVV10", "program": "our DFT code", "energy_above_hull_meV_per_atom": 98, "magnetic_order": "none"}, "notes_on_the_results": {"notes": ["Part of Pb 6p lies far down, among the s bands, which pull its lower mark down to −12.4 eV, and can pull its centre too, which comes out at −3.88 eV, so neither is given as a value.", "The remaining notes are on the crystal's structure and ground state.", "The crystal lies 98 meV per atom above another structure of this formula, a measured one (COD 9013402) in space group Fm-3m.", "Spin–orbit coupling narrows the gap in r²SCAN+rVV10 little, if at all. In our tests on such compounds of Pb, Bi or Po, that gap was typically 20 to 30% narrower than HSE06's, which may itself be too wide."]}, "run_times": {"this_property": ["Our DFT code, r²SCAN+rVV10 single point with density of states (8 atoms, 120 k-points, 840-point k-mesh for the density of states): 13 s on 16 vCPUs (AMD EPYC)."]}}